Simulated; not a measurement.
{"formula": "Ni2NbAl", "space_group": "Fm-3m", "property": "relaxed structure and ground state", "method": {"name": "r²SCAN-L", "program": "VASP 6.6.1", "in_general": "The crystal is relaxed with density functional theory in VASP, a plane-wave PAW code, using r²SCAN-L, a meta-GGA functional that takes the density's Laplacian in place of the orbitals' kinetic energy, with spin. DFT starts from a learned potential's guess (PET-MAD or PET-OMat) where that lies near the starting structure, and from the starting structure too where the guess goes far. A few collinear magnetic orders are tried wherever a moment survives, and the relaxation keeps the starting symmetry unless such an order lowers it. All this is at 0 K, for perfectly ordered crystals, without zero-point energy, spin–orbit coupling, a Hubbard U or long-range dispersion forces. VASP gives the energies, forces and stresses, and our own optimiser moves the atoms and the cell, with the stress corrected for the finite cutoff. With moments it converges badly in VASP at these settings. In our tests on 16 small magnets a tenth of its runs failed, and only four crystals had a result after four or more hours on 16 CPUs. Four elements that it doesn't take here converged in it to energies that seem too low by over 0.1 eV per atom, and a compound could do the same.", "caveats": ["In our tests this functional took one or more elements, which it isn't run on, to energies that seem too low by over 0.1 eV per atom. A compound could do the same."]}, "structure": {"cell": {"a": 5.967}, "sites": [["Ni", "8c", 0.25, 0.25, 0.25], ["Nb", "4a", 0, 0, 0], ["Al", "4b", 0.5, 0.5, 0.5]], "relaxed_in": "r²SCAN-L", "starting_structure": "a calculated one from the Materials Project", "before_relaxation": {"space_group": "Fm-3m", "cell": {"a": 5.961}, "sites": [["Ni", "8c", 0.25, 0.25, 0.25], ["Nb", "4a", 0, 0, 0], ["Al", "4b", 0.5, 0.5, 0.5]]}}, "values": {"volume_Å3_per_atom": 13.28, "density_g_per_cm3": 7.42, "formation_energy_eV_per_atom": -0.432, "band_gap_eV": 0.0, "magnetic_order": "none"}, "notes_on_the_results": {"notes": ["Relaxed Ni₂NbAl: space group Fm-3m, 4 atoms in the primitive cell, 13.28 Å³ per atom, 7.42 g/cm³", "Neighbours: Ni has 4 Nb at 2.58 Å, 4 Al at 2.58 Å and 6 Ni at 2.98 Å. Nb has 8 Ni at 2.58 Å and 6 Al at 2.98 Å. Al has 8 Ni at 2.58 Å and 6 Nb at 2.98 Å.", "Formation energy: −0.432 eV per atom, from ferromagnetic fcc Ni (space group Fm-3m), bcc Nb (space group Im-3m) and fcc Al (space group Fm-3m).", "Magnetism: no moments. No lower state came from starting with parallel or opposed spins.", "Band gap (r²SCAN-L): none, so it is a metal. The density of states at the Fermi level, averaged over about 0.1 eV, is 0.58 per eV per atom."]}, "run_times": {"this_calculation": ["VASP, r²SCAN-L single point, 11 runs (light settings): from 67 s (4 atoms, 8×8×8 k-mesh) to 8.5 min (8 atoms, 256 k-points, spin-polarised) on 4 vCPUs, summing to 47 min.", "The learned potential PET-OMat, finite-difference Hessian to precondition DFT's relaxation, 2 runs (4 atoms): 8 to 10 s each on 4 vCPUs.", "VASP, r²SCAN-L relaxation (4 atoms, 7×7×7 k-mesh, 3 steps): 4.0 min on 4 vCPUs (AMD EPYC).", "VASP, r²SCAN-L relaxation (4 atoms, 13×13×13 k-mesh, 3 steps): 4.5 min on 16 vCPUs (AMD EPYC).", "VASP, r²SCAN-L single point with band energies (4 atoms, 1,024 k-points, bands at 83 k-points): 2.0 min on 4 vCPUs (Intel Xeon).", "Together these used 4.8 vCPU-hours."]}}